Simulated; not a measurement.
{"formula": "La2Ni2AsP", "space_group": "P-6m2", "property": "plasma frequency and Fermi velocity", "method": {"name": "r²SCAN", "program": "The DFT code and BoltzTraP2 26.3.1", "known_error": "In our tests on 28 metals, its plasma frequencies missed the measured ones by 13% in the median and were mostly too high, most of all in the magnets Fe and FeSn, at 1.7 and 2.6 times the measured."}, "notes": ["BoltzTraP2 interpolated the bands from 336 irreducible k-points. The sums over the Fermi surface are at 300 K, without spin–orbit coupling. The plasma frequency is Drude's, unscreened. All electrons are taken to have one mean free path λ, which isn't calculated. Correlations that make electrons heavier are left out."], "values": {"plasma_frequency_eV": 2.65, "rms_fermi_velocity_1e5_m_per_s": 3.96, "resistivity_times_mean_free_path_1e-16_ohm_m2": 28.5, "lowest_plasma_frequency_eV": 1.73, "highest_plasma_frequency_eV": 3.01, "resistivity_times_mean_free_path_along_best_axis_1e-16_ohm_m2": 22.8, "resistivity_times_mean_free_path_along_worst_axis_1e-16_ohm_m2": 58.0}, "structure": {"cell": {"a": 4.08, "c": 8.266}, "sites": [["La", "2g", 0, 0, 0.244], ["Ni", "1c", "1/3", "2/3", 0], ["Ni", "1f", "2/3", "1/3", 0.5], ["As", "1d", "1/3", "2/3", 0.5], ["P", "1e", "2/3", "1/3", 0]], "relaxed_in": "r²SCAN", "starting_structure": "a calculated one from the Open Quantum Materials Database"}, "ground_state": {"method": "r²SCAN", "program": "dft", "energy_above_hull_meV_per_atom": 30, "magnetic_order": "none"}, "notes_on_the_results": {"notes": ["The plasma frequency is 3.01 eV in the ab plane and 1.73 along c, with a root mean square of 2.65. On their own k-mesh, these sums have 0.34 states per eV and atom at the Fermi level.", "The resistivity times λ is 22.8 × 10⁻¹⁶ Ω m² in the ab plane and 58.0 along c, with a harmonic mean of 28.5."]}, "run_times": {"this_property": ["r²SCAN single point with band energies, 2 runs (6 atoms, 500 k-points): 18 s (bands at 76 k-points) and 21 s (bands at 150 k-points) on 4 vCPUs (AMD EPYC).", "r²SCAN single point with band energies, 3 runs (6 atoms, 500 k-points): from 11 s (bands at 336 k-points) to 14 s (bands at 320 k-points) on 16 vCPUs (AMD EPYC), summing to 36 s.", "BoltzTraP2, band interpolation and Boltzmann transport, 3 runs (6 atoms, 6 bands): from 3 s (76 irreducible k-points) to 4 s (336 irreducible k-points) on 4 vCPUs (AMD EPYC), summing to 11 s.", "Together these used 13 vCPU-minutes."]}}